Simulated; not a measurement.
{"formula": "AgGaTeS", "space_group": "Cc", "property": "Seebeck coefficient against doping and temperature", "of": {"carriers": "electrons"}, "method": {"name": "Boltzmann equation at a constant relaxation time, on r²SCAN's bands with spin–orbit coupling and without rVV10", "program": "The DFT code and BoltzTraP2 26.3.1"}, "notes": ["BoltzTraP2 interpolated the bands from 341 k-points that symmetry leaves distinct, and misses further points near the edges by about 1 meV.", "Each mass is that of one parabolic band with as many electrons and the same conductivity or Seebeck coefficient.", "The values without an axis are for grains of all orientations side by side. In so low a symmetry the axes are the conductivity's principal ones, which are found anew at each doping and temperature.", "While one sign of carrier conducts, the coefficient depends on how the relaxation time changes with energy, and not on its length. The second set of values has scattering in proportion to the density of states, which in doped crystals missed measurements by more, nearly always falling short, and sometimes had the wrong sign.", "Doping only moves the Fermi level in the static crystal's bands, which is crude at 10²¹ per cm³. Phonon drag and polarons are left out, and whether the crystal can be so doped or so heated isn't calculated.", "The remaining notes are on the crystal's structure and ground state.", "r²SCAN+rVV10 puts Cu's and Ag's filled d levels too high, so such a compound's gap is typically 0.6 to 1.1 eV too narrow, and can close."], "caution": "Some of these results are doubtful; see the notes after them.", "structure": {"cell": {"a": 8.519, "b": 8.545, "c": 6.87, "beta": 125.84}, "sites": [["Ag", "4a", 0, 0.152, 0], ["Ga", "4a", 0.0377, 0.3894, 0.5004], ["Te", "4a", 0.1611, 0.1314, 0.7473], ["S", "4a", 0.1377, 0.3969, 0.253]], "relaxed_in": "r²SCAN+rVV10", "starting_structure": "a calculated one, made by putting other elements into a structure from the Materials Project or the Crystallography Open Database and relaxing it with the learned potential PET-OMat"}, "values": {"net_doping_per_cm3": [1e+18, 1e+19, 1e+20, 1e+21], "seebeck_coefficient_microvolt_per_K": {"300 K": [-240, -86, -24, null], "600 K": [-331, -153, -49, null], "900 K": [-390, -204, -80, null]}, "seebeck_coefficient_with_scattering_by_density_of_states_microvolt_per_K": {"300 K": [-191, -49, -1, null], "600 K": [-273, -98, -3, null], "900 K": [-324, -139, -11, null]}, "seebeck_coefficient_by_axis_microvolt_per_K": {"best conducting": {"300 K": [-241, -86, -25, null], "600 K": [-332, -153, -51, null], "900 K": [-390, -204, -82, null]}, "second": {"300 K": [-239, -86, -24, null], "600 K": [-330, -152, -48, null], "900 K": [-388, -203, -78, null]}, "third": {"300 K": [-241, -87, -24, null], "600 K": [-332, -154, -49, null], "900 K": [-390, -204, -80, null]}}, "conductivity_over_relaxation_time_1e18_per_ohm_m_s": {"300 K": [0.19, 1.7, 11, null], "600 K": [0.17, 1.6, 11, null], "900 K": [0.16, 1.5, 10, null]}, "conductivity_over_relaxation_time_by_axis_1e18_per_ohm_m_s": {"best conducting": {"300 K": [0.21, 1.9, 12, null], "600 K": [0.19, 1.8, 12, null], "900 K": [0.17, 1.6, 11, null]}, "second": {"300 K": [0.19, 1.7, 11, null], "600 K": [0.17, 1.6, 10, null], "900 K": [0.15, 1.4, 9.8, null]}, "third": {"300 K": [0.18, 1.6, 10, null], "600 K": [0.16, 1.5, 10, null], "900 K": [0.14, 1.4, 9.4, null]}}, "undoped_seebeck_coefficient_microvolt_per_K": {"600 K": -574, "900 K": -446}, "undoped_seebeck_coefficient_with_scattering_by_density_of_states_microvolt_per_K": {"600 K": -883, "900 K": -594}, "undoped_seebeck_coefficient_by_axis_microvolt_per_K": {"best conducting": {"600 K": -389, "900 K": -396}, "second": {"600 K": -731, "900 K": -475}, "third": {"600 K": -653, "900 K": -477}}, "undoped_conductivity_over_relaxation_time_1e18_per_ohm_m_s": {"600 K": 9.1e-05, "900 K": 0.0062}, "undoped_conductivity_over_relaxation_time_by_axis_1e18_per_ohm_m_s": {"best conducting": {"600 K": 0.00011, "900 K": 0.0069}, "second": {"600 K": 8.5e-05, "900 K": 0.0061}, "third": {"600 K": 8e-05, "900 K": 0.0056}}, "undoped_carriers_of_each_sign_per_cm3": {"600 K": 420000000000000.0, "900 K": 3.4e+16}, "fermi_level_above_the_conduction_band_bottom_eV": {"300 K": [0.0, 0.11, 0.42, null], "600 K": [-0.07, 0.09, 0.41, null], "900 K": [-0.16, 0.05, 0.38, null]}, "conductivity_mass_in_electron_masses": {"300 K": [0.15, 0.16, 0.26, null], "600 K": [0.16, 0.17, 0.26, null], "900 K": [0.18, 0.19, 0.28, null]}, "seebeck_mass_in_electron_masses": {"300 K": [0.14, 0.14, 0.17, null], "600 K": [0.14, 0.15, 0.18, null], "900 K": [0.15, 0.15, 0.2, null]}, "highest_power_factor_over_relaxation_time_1e10_W_per_m_K2_s": {"300 K": 1.4, "600 K": 3.8, "900 K": 7.2}, "doping_at_that_power_factor_per_cm3": {"300 K": 4e+18, "600 K": 1e+19, "900 K": 2e+20}, "seebeck_coefficient_at_that_power_factor_microvolt_per_K": {"300 K": -136, "600 K": -136, "900 K": -71}, "with_a_coefficient_of_at_least_100_microvolt_per_K": {"highest_power_factor_over_relaxation_time_1e10_W_per_m_K2_s": {"900 K": 6.8}, "doping_at_that_power_factor_per_cm3": {"900 K": 3e+19}, "seebeck_coefficient_at_that_power_factor_microvolt_per_K": {"900 K": -135}}, "gap_of_these_bands_eV": 1.06}, "ground_state": {"method": "r²SCAN+rVV10", "program": "dft", "energy_above_hull_meV_per_atom": 27, "magnetic_order": "none"}, "notes_on_the_results": {"notes": ["The bands have a gap of 1.06 eV, against a gap of 1.11 eV without spin–orbit coupling.", "Within 0.3 eV of their bottom, the conduction bands have minima at Γ (one valley).", "The undoped values hang on the gap, and the coefficient above all on the assumption that electrons and holes have the same relaxation time. At 600 and 900 K they hold only for a perfect crystal, since a real one's defects can outnumber so few carriers. At 600 K the coefficient can be tens of μV/K off, since the sums count no state over 18 kT from the Fermi level. At 300 K the gap is too wide for the sums to give them.", "A null Seebeck coefficient at one doping is where the Fermi level would lie over 0.5 eV beyond the gap, which wasn't calculated.", "The highest power factor is sought among the dopings of 10¹⁷ to 10²¹ per cm³ that give the coefficient the carriers' own sign, and leave the Fermi level within 0.5 eV of the gap. At 900 K it is still rising at one of those limits. At 900 K its coefficient is under 100 μV/K in size, so the carriers' own conduction of heat would leave a poor thermoelectric."], "on_the_method": {"known_error": "In our only tests with gaps over 1 eV in r²SCAN, on three oxides and TiCoSb, whose gaps reach 2.2 eV, it fell short of all 14 measured coefficients, typically by a third."}}, "run_times": {"this_property": ["r²SCAN single point, 2 runs (8 atoms): 10 s (48 k-points) and 19 s (200 k-points) on 4 vCPUs (AMD EPYC).", "r²SCAN single point with band energies, 2 runs (8 atoms, 48 k-points): 12 s (bands at 5 k-points) and 28 s (bands at 116 k-points) on 4 vCPUs (AMD EPYC).", "r²SCAN+SOC single point with band energies, 4 runs (8 atoms, 48 k-points): from 20 s (bands at 51 k-points) to 47 s (bands at 135 k-points) on 16 vCPUs, summing to 2.1 min.", "BoltzTraP2, band interpolation and Boltzmann transport (8 atoms, 12 bands, 341 irreducible k-points): 18 s on 4 vCPUs (Intel Xeon).", "BoltzTraP2, band interpolation and search for valleys (8 atoms, 12 bands, 341 irreducible k-points): 14 s on 4 vCPUs (Intel Xeon).", "Together these used 41 vCPU-minutes."]}}